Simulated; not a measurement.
{"formula": "Ba2MgPt3Sn4", "space_group": "P-4m2", "property": "Bader charges", "method": {"name": "r²SCAN, with Bader's analysis of the density", "program": "our DFT code", "known_error": "In our tests on over 100 crystals, our DFT code's and VASP's mean charges of an element differed by 0.01 e in the median, and by about 0.3 e at most, in perchlorates, where our DFT code's match a calculation with all the electrons."}, "notes": ["Sites are numbered by element in the order of the structure's list, and are given only where an element's atoms differ by 0.05 e or more.", "A Bader charge is not an oxidation state: in a salt it's usually smaller, and in an alloy it also counts how the atoms share the space.", "Our own script averages the atoms' charges, and gives any maximum of the density on a bond between two like atoms of a non-metal or metalloid to those atoms.", "Electrons between the atoms, as in an electride, count as an atom's unless the density has a maximum there.", "The values leave out spin–orbit coupling."], "values": {"mean_charges_e": {"Ba": 1.27, "Mg": 1.47, "Pt": -1.34, "Sn": 0.0}, "charges_of_unlike_sites_e": {"Sn1": 0.52, "Sn2": 0.54, "Sn3": -0.53}, "mean_basin_volumes_Å3": {"Ba": 26.2, "Mg": 7.5, "Pt": 28.7, "Sn": 26.1}}, "structure": {"cell": {"a": 4.735, "c": 11.164}, "sites": [["Ba", "2g", 0, 0.5, 0.2519], ["Mg", "1a", 0, 0, 0], ["Pt", "1b", 0.5, 0.5, 0], ["Pt", "2g", 0, 0.5, 0.619], ["Sn", "1c", 0.5, 0.5, 0.5], ["Sn", "1d", 0, 0, 0.5], ["Sn", "2g", 0, 0.5, 0.8627]], "relaxed_in": "r²SCAN", "starting_structure": "a calculated one from the Alexandria database"}, "ground_state": {"method": "r²SCAN", "program": "our DFT code", "energy_above_hull_meV_per_atom": 55, "magnetic_order": "none"}, "run_times": {"this_property": ["Our DFT code, r²SCAN single point with Bader charges (10 atoms, 384 k-points): 65 s on 4 vCPUs (Intel Xeon)."]}}